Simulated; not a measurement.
{"formula": "GaAl7N8", "space_group": "Cm", "property": "a dopant's or impurity's charge states, levels and formation energy", "of": {"defect": "Y on Ga's site"}, "series": ["Guests on Ga's site in GaAl7N8 (Cm)", "Y on Ga's site in different crystals"], "results": {"r²SCAN": {"method": {"name": "r²SCAN supercell at one k-point, searched from several starting structures in PBEsol, corrected for its size, and set against HSE06's band edges, with the energies of the states that are stable or nearly so from a larger supercell of 128 atoms", "program": "VASP 6.6.1 for the supercells and the alignment of the band edges, and our DFT code for the host's permittivities, gap in HSE06 and competing phases, with our own scripts for the search, the relaxations and the size correction", "known_error": "As it's run here, against 16 measured levels of s and p elements on a site (12 in Si or Ge), this method was 0.09 eV off on average, or 7% of the gap (34% at worst), where guessing mid-gap is 31% off. That passed our mark. It gave no value for 2 more. The tests of the method as it's run here weren't blind: the calculation, and our rules for which values count, were refined after results on those cases had been seen, though nothing was fitted to them. Localised holes have come out as much as 0.8 eV too deep, which for Zn in Ga₂O₃ was 108% of the measured depth. Formation energies were checked only for 8 interstitial 3d metals in Si, and were 0.43 eV (16%) from measured ones on average, and mostly too low.", "formation_energies": "They are VASP's, all raised by 0.02 eV, which is our DFT code's difference from it on single points at a charge of 0, each with its own elements. That is because VASP's PAW files here are lighter."}, "values": {"host_band_gap_in_HSE06_eV": 5.23, "stable_charges": [1, 0], "transition_levels": [{"charges": "+1/0", "rests_on": "the carrier's orbital in the distorted cell without it, which avoids self-interaction", "above_valence_band_eV": 0.46, "below_conduction_band_eV": 4.77, "kind": "hole localised at the defect"}], "formation_energy_with_fermi_level_at_valence_band_top_eV": {"+1": 1.8, "0": 2.26, "-1": 8.01}, "formation_energy_with_fermi_level_in_mid_gap_eV": 2.26, "growth_for_these_energies": {"favours_the_defect": "most", "chemical_potentials_from_elements_at_0_K_eV": {"Y": -2.89, "Ga": -0.27}, "in_equilibrium_with": ["solid GaN from the Materials Project", "solid YN from the Materials Project"]}, "unpaired_electrons": {"+1": 1, "0": 0}, "capture_of_a_carrier": {"charge_before": 1, "captures": "electron", "zero_phonon_line_eV": 4.77, "relaxation_energy_eV": 0.64, "mean_phonon_energy_meV": 71, "huang_rhys_factor": 9.0, "classical_barrier_to_nonradiative_capture_eV": 6.72, "emission_peak_if_radiative_eV": 4.13, "emission_width_at_300_K_eV": 0.53}}, "bader_charges": {"method": "Bader's partition of r²SCAN's density in our DFT code, on VASP's structures and spins, in units of e. They are usually much smaller than formal charges.", "by_the_cell's_charge": {"0": {"guest": 1.97, "atom_that_it_replaces": 1.65, "nearest_neighbours": [{"element": "N", "count": 4, "mean_charge": -2.36, "in_the_perfect_crystal": -2.29}]}}}, "second_code": {"method": "Our DFT code repeated the stable states in r²SCAN as single points on VASP's structures and spins, with its own PAW files and its own energies of the elements. It then searched each for a lower electronic state, with the spin free and the atoms held. The structures, the band edges, any change in a larger supercell and any hydrogen-like estimate are taken from the first calculation, so those aren't checked. For a localised carrier only the closed shell at its structure was repeated, since its energy is taken from that.", "levels_above_valence_band": {"(+1/0)": {"VASP_eV": 0.46, "dft_eV": 0.45, "difference_as_percent_of_the_gap": -0.2}}, "formation_energy_from_the_elements_in_mid_gap": {"VASP_eV": -0.38, "dft_eV": -0.36, "difference_as_percent": 4.5}, "search_by_charge": {"0": "It found no state more than 0.05 eV lower."}}}, "HSE06": {"method": {"name": "HSE06 supercell at one k-point, with the atoms relaxed from where r²SCAN left them after a search in PBEsol, and corrected for its size, with r²SCAN's changes of energy in a larger supercell of 128 atoms", "program": "Our DFT code, after the semilocal runs in VASP 6.6.1, with our own scripts for the search, the relaxations and the size correction", "known_error": "As it's run here, against 18 measured levels of s and p elements on a site (13 in Si or Ge), this method was 0.08 eV off on average, or 9% of the gap (36% at worst), and mostly too high, where guessing mid-gap is 32% off. That passed our mark. The tests of the method as it's run here weren't blind: the calculation, and our rules for which values count, were refined after results on those cases had been seen, though nothing was fitted to them. It usually binds a localised hole less deeply than the study in r²SCAN does."}, "values": {"stable_charges": null, "transition_levels": null}}, "DD-RSH-CAM": {"method": {"name": "DD-RSH-CAM supercell at one k-point, with the atoms relaxed from where r²SCAN left them after a search in PBEsol, and corrected for its size, with r²SCAN's changes of energy in a larger supercell of 128 atoms", "program": "Our DFT code, after the semilocal runs in VASP 6.6.1, with our own scripts for the search, the relaxations and the size correction", "known_error": "As it's run here, against 16 measured levels of s and p elements on a site (13 in Si or Ge), this method was 0.10 eV off on average, or 10% of the gap (42% at worst), and mostly too high, where guessing mid-gap is 31% off. That passed our mark. It gave no value for 2 more. The tests of the method as it's run here weren't blind: the calculation, and our rules for which values count, were refined after results on those cases had been seen, though nothing was fitted to them. Localised holes have come out over 1 eV too deep, which for Li in MgO is over 150% of the measured depth."}, "values": {"host_band_gap_eV": 5.99, "stable_charges": [1, 0], "transition_levels": [{"charges": "+1/0", "above_valence_band_eV": 0.71, "below_conduction_band_eV": 5.27}], "capture_of_a_carrier": {"charge_before": 1, "captures": "electron", "zero_phonon_line_eV": 5.27, "relaxation_energy_eV": 0.84, "mean_phonon_energy_meV": 71, "huang_rhys_factor": 11.8, "classical_barrier_to_nonradiative_capture_eV": 5.88, "emission_peak_if_radiative_eV": 4.44, "emission_width_at_300_K_eV": 0.61}}}}, "agreement": "The functionals r²SCAN and DD-RSH-CAM agree that this defect can turn positive (a donor level), and that it is stable at a charge of +1 and 0. A level counts here however deep it is, and needn't dope the crystal. The defect has no settled list of charges in HSE06. The one level that can be compared is (+1/0): r²SCAN and DD-RSH-CAM put it 9% and 12% of the way up their gaps, and differ by 3% of the gap. Levels that aren't settled in HSE06 are left out of this comparison, and may differ more. These results aren't independent: the hybrids start from r²SCAN's structures and spins, or from each other's, and try no other charge, and r²SCAN takes HSE06's band edges.", "formation_energy_from_the_elements_in_mid_gap": {"about": "The guest comes from its element at 0 K, and any atom that it replaces returns to its own, so no compound limits their chemical potentials. The Fermi level is in the middle of HSE06's gap, and each method has its own lowest charge there. The elements have r²SCAN's structures and magnetic orders in each method, but for weak moments and moves worth under 0.05 eV, and any change that r²SCAN found in a larger supercell is added in each. Unless it's noted otherwise, the r²SCAN and rev-vdW-DF2 values are VASP's, shifted by our DFT code's difference from it on single points in r²SCAN. The HSE06 value comes from the same code and supercells as its levels, with no dispersion forces. The rev-vdW-DF2 value comes from single points in VASP on r²SCAN's structures and spins, at each charge within 0.5 eV of the lowest in r²SCAN. HSE06's and rev-vdW-DF2's formation energies haven't been checked against measurements.", "r²SCAN": {"program": "VASP, shifted towards our DFT code", "charge": 0, "energy_eV": -0.36}, "HSE06": {"no_value": "It isn't settled in this method."}, "rev-vdW-DF2": {"program": "VASP, shifted towards our DFT code", "charge": 0, "energy_eV": -0.33}, "agreement": {"on_the_sign": "they agree", "spread_eV": 0.03, "spread_as_percent_of_the_mean_size": 9}}, "explaining_quantities": {"about": "These are for the first supercell, and the charges that came out stable, except those whose energy is only an estimate. Each functional relaxes from the last one's structure, and stops once it's predicted to gain under 8 meV more (16 in r²SCAN, after its first step), so distances may be a few hundredths of an Å off its own minimum, or still the last one's. One k-point can split bonds that should be equal, by as much as 6% for a soft centre in a narrow gap, and so a splitting of that size doesn't show a real distortion. A guest's move off its site may be false too. Orbitals are Kohn–Sham ones at the supercell's one k-point, which misses the band edges, and count from that functional's own valence-band top with no correction for the cell's charge, so they aren't transition levels. The nearest atoms needn't all be bonded.", "host_band_edges_on_r²SCAN's_structure_with_the_mean_potentials_aligned": {"r²SCAN": {"valence_band_top_eV": 0.0, "conduction_band_bottom_eV": 4.48}, "HSE06": {"valence_band_top_eV": -0.63, "conduction_band_bottom_eV": 4.59}}, "host_static_permittivity_in_r²SCAN_principal_values": [8.0, 8.0, 9.3], "r²SCAN": {"moments_and_shares": "within VASP's atomic spheres", "nearest_atoms_of_the_replaced_atom_Å": {"N": [1.94, 1.94, 1.94, 1.95]}, "by_charge": {"+1": {"nearest_atoms_Å": {"N": [2.14, 2.15, 2.19, 2.2]}, "guest_off_its_site_Å": 0.17, "largest_move_of_a_host_atom_Å": 0.39, "percent_of_the_trapped_carrier_on_the_guest": 24}, "0": {"nearest_atoms_Å": {"N": [2.17, 2.17, 2.18, 2.21]}, "guest_off_its_site_Å": 0.05, "largest_move_of_a_host_atom_Å": 0.26, "the_cell's_moment_μB": 0, "highest_filled_orbital": {"eV": -0.11, "percent_on_the_guest": 18}, "lowest_empty_orbital": {"eV": 5.43, "percent_on_the_guest": 22}}}}, "HSE06": {"moments_and_shares": "Hirshfeld's and Voronoi's, in our DFT code", "nearest_atoms_of_the_replaced_atom_Å": {"N": [1.93, 1.93, 1.94, 1.95]}, "by_charge": {"0": {"is_settled": false, "nearest_atoms_Å": {"N": [2.14, 2.15, 2.15, 2.2]}, "guest_off_its_site_Å": 0.06, "largest_move_of_a_host_atom_Å": 0.24, "the_cell's_moment_μB": 0, "highest_filled_orbital": {"eV": -0.15, "percent_on_the_guest": 2}, "lowest_empty_orbital": {"eV": 6.19, "percent_on_the_guest": 6}}}}, "DD-RSH-CAM": {"moments_and_shares": "Hirshfeld's and Voronoi's, in our DFT code", "nearest_atoms_of_the_replaced_atom_Å": {"N": [1.93, 1.93, 1.94, 1.95]}, "by_charge": {"+1": {"nearest_atoms_Å": {"N": [2.14, 2.14, 2.19, 2.2]}, "guest_off_its_site_Å": 0.16, "largest_move_of_a_host_atom_Å": 0.41, "the_cell's_moment_μB": 1, "moment_on_the_guest_μB": 0.09, "highest_filled_orbital": {"eV": -0.23, "percent_on_the_guest": 1}, "lowest_empty_orbital": {"eV": 2.28, "percent_on_the_guest": 10}}, "0": {"nearest_atoms_Å": {"N": [2.14, 2.15, 2.15, 2.2]}, "guest_off_its_site_Å": 0.06, "largest_move_of_a_host_atom_Å": 0.24, "the_cell's_moment_μB": 0, "highest_filled_orbital": {"eV": -0.17, "percent_on_the_guest": 2}, "lowest_empty_orbital": {"eV": 7.03, "percent_on_the_guest": 3}}}}}, "structure": {"host": {"relaxed_in": "r²SCAN", "relaxed_by": "our DFT code", "cell": {"a": 10.019, "b": 6.231, "c": 7.364, "beta": 132.87}, "sites": [["Ga", "2a", 0, 0, 0], ["Al", "2a", 0.0854, 0, 0.6667], ["Al", "2a", 0.5012, 0, 0.0005], ["Al", "2a", 0.5827, 0, 0.666], ["Al", "4b", 0.2511, 0.2502, 0.5008], ["Al", "4b", 0.3348, 0.2494, 0.1681], ["N", "2a", 0.3109, 0, 0.0007], ["N", "2a", 0.3929, 0, 0.6667], ["N", "2a", 0.8052, 0, 1], ["N", "2a", 0.8928, 0, 0.6602], ["N", "4b", 0.0613, 0.2506, 0.5008], ["N", "4b", 0.1471, 0.2548, 0.1709]], "starting_structure": "an ordered model of a disordered alloy, made by putting other elements into a structure from the Materials Project or the Crystallography Open Database and relaxing it with the learned potential PET-OMat"}, "defect_in_r²SCAN": {"supercell_vectors_Å": [[-5.009, -6.231, -5.396], [5.009, -6.231, 5.396], [-5.01, -6.231, 5.398]], "the_16_nearest_atoms_from_the_guest_by_charge_Å": {"+1": [["N", 0.55, -1.84, 0.95], ["N", 0.56, -0.1, -2.07], ["N", 0.61, 1.82, 1.05], ["N", -2.2, -0.08, -0.05], ["N", 2.89, -0.08, -0.04], ["Al", 2.53, 1.53, 0.89], ["Al", 2.42, -1.7, 0.88], ["Al", 2.43, -0.09, -1.92], ["Al", -0.15, 3.14, -0.09], ["Al", -0.15, 1.52, 2.77], ["Al", -0.12, -1.7, 2.68], ["Al", -0.12, 1.46, -2.82], ["Al", -2.69, 1.47, 0.86], ["Al", -2.66, -1.66, 0.86], ["Al", -0.12, -3.25, -0.04], ["Al", -2.67, -0.09, -1.87]], "0": [["N", 0.64, -1.78, 1.05], ["N", 0.64, 1.79, 1.05], ["N", 0.66, 0.0, -2.08], ["N", -2.21, 0.01, 0.01], ["N", 2.98, 0.0, 0.01], ["Al", 2.49, -1.6, 0.95], ["Al", 2.49, 1.61, 0.95], ["Al", 2.51, 0.0, -1.86], ["Al", -0.04, -3.17, 0.03], ["Al", -0.04, -1.57, -2.76], ["Al", -0.04, 1.57, -2.76], ["Al", -0.04, 3.18, 0.03], ["Al", -2.62, -1.57, 0.93], ["Al", -2.63, 0.0, -1.81], ["Al", -0.05, -1.61, 2.76], ["Al", -0.05, 1.61, 2.76]]}}}, "notes": {"on all the methods": ["Charges from +2 to −2 were calculated, in a supercell of 64 atoms whose images lie 9.6 Å apart. There, at one mean-value k-point, away from Γ, VASP relaxed 30 defect structures with PBEsol, and then, with r²SCAN, the best at each charge that the defect held. A relaxation stops, often at its first step in the second functional, once it is predicted to gain under 4 meV more in the first or 8 meV in the second (16 after its first step), and that gain is counted. One that runs out of steps may have up to 50 meV left. The size correction (after Kumagai and Oba) uses a static permittivity of 8.0 to 9.3 by axis. Of the structures in PBEsol, 4 began from random distortions, at a charge of 0. Where PBEsol left other forms near the best there, the lowest few were relaxed in r²SCAN too. That stage found no clearly lower state that is counted.", "An electron that might trap itself beside it wasn't sought.", "Every value leaves out spin–orbit coupling, which in r²SCAN hardly changes the host's gap.", "The host was relaxed with its symmetry kept. On a coarser k-mesh that both codes took, VASP's gap with the supercell's PAW files differs from our DFT code's in HSE06 by −0.008 eV (−0.2%), and in DD-RSH-CAM by −0.045 eV (−0.7%). The conduction-band bottom is set by our DFT code's gap, so depths below it from VASP's cells would change by as much against VASP's own.", "DD-RSH-CAM's share of exact exchange comes from the electronic permittivity in r²SCAN, and wasn't made self-consistent. Fitted to the screening in the random-phase approximation on r²SCAN's bands, its inverse range is 1.44 Å⁻¹.", "The search can still miss a lower structure. In 91 settled defects of a random sample, twelve further random starting structures at each charge that they held lowered the least energy at some Fermi level by over 0.1 eV in 11, in r²SCAN's first supercell. The median of those falls was 0.4 eV (17% of the gap), and the largest 1.9 eV. Counting unstable charges too, 27 of 424 states fell by over 0.1 eV. This record's values include no such further random structures.", "To scale any error here, 0.1 eV is 1.9% of this crystal's gap in HSE06. The tests and other runs of ours that the methods' notes cite mostly used earlier builds of the programs."], "on r²SCAN": ["Aligned by the mean electrostatic potential, HSE06's valence-band top lies 0.63 eV below r²SCAN's, and its conduction-band bottom 0.11 eV above r²SCAN's, whose gap is 4.48 eV with the supercell's settings. Unless it is said below, a deep level stays put while those edges move, so its depth changes by that edge's shift.", "With r²SCAN, VASP also relaxed the states that are stable or nearly so in a larger supercell, of 128 atoms whose images lie 11.8 Å apart, and corrected them likewise. That changed their energies by +0.03 eV at +1 with the hole trapped and +0.07 eV at 0. The results include those changes, while the structures and the relaxation that follows a capture are the first cell's. Any other charge takes the change of the nearest one that was repeated without a trapped carrier. Counting from the valence-band top, the first cell alone gave (+1/0) at 0.42 eV.", "At the level (+1/0) the hole is localised on and around one N (one with 3 Al and 1 Y neighbours). Its energy is taken from the orbital that it empties, in the distorted cell with that orbital filled, since r²SCAN would spread it out, and moves with the valence-band top from r²SCAN to HSE06.", "At a charge of 0, it has 4 N at 2.17 to 2.21 Å, where Ga had 4 N at 1.94 Å. At a charge of +1 the defect has the localised hole. 46% of its orbital is on one N, with 24% on one Y and 6% on another N nearby. The first N's 3 bonds to Al, of 1.85 Å, lengthen by between 0.05 and 0.08 Å, and its bond to Y, of 2.17 Å, lengthens by 0.01 Å.", "These energies put the crystal 2 meV per atom above its competing phases of other formulas, which is within the functional's error, so it is taken as level with them, which narrows the chemical potentials' range or fixes them.", "At a charge of +1 the defect can capture an electron from the conduction-band bottom, which frees 4.77 eV. The atoms then move, by 1.7 amu^½ Å in mass-weighted distance, and give 0.64 eV to phonons, so the emission peaks at 4.13 eV. Of that relaxation, 0.22 eV is the correction for the cell's size, mostly for the ions' polarisation beyond it. The motion and its forces are only those within the cell. By the forces that set off that motion, the phonons' mean energy is 71 meV, and so the Huang–Rhys factor is 9.0. That makes the band 0.50 eV wide at half its height in the cold, and 0.53 eV at 300 K. The two states' parabolas cross 6.7 eV up, which is the classical barrier to capture without light. Any error in HSE06's gap passes into these energies. Stiff modes rule the phonons' mean energy, so the Huang–Rhys factor is a lower bound. In our tests of an earlier version of this method in GaN, emission peaks were 0.15 to 0.9 eV too low, or 4 to 26% of its gap.", "At a charge of +2 at least one starting structure didn't settle, or moved atoms too far out for this cell, and is left out.", "With the Fermi level at the valence-band top, the formation energy is 14.16 eV at a charge of −2. By these runs that charge is never stable, and in a larger cell the defect may not keep it.", "N₂ is taken as no richer than at 1000 K and 1 bar, and all else is at 0 K.", "Where Y has a partly filled d shell, its levels are less sure, since r²SCAN misplaces such a shell. HSE06 often makes so wide a gap too narrow, by a few tenths of an eV or, in the widest, by over 2 eV, so levels may lie further from one edge or both than is given, and one just inside the true gap may be missed. The edges' error also passes into the formation energies of charged states, and of those with a shallow or localised carrier.", "The chemical potentials rest on energies at 0 K in r²SCAN, by our DFT code, of the elements, the host and any competing phases, each relaxed within its symmetry and searched for lower magnetic states in small cells. Those phases were picked from lists of known and predicted crystals by earlier calculations and learned potentials' estimates, so one may have been missed. Unmeasured cells that seem to be only the host with a little of the guest weren't counted.", "The formation energy depends only on the difference between the two chemical potentials, and other pairs may give the same.", "Only the nearest neighbours are listed, so longer bonds may be left out."], "on HSE06": ["Our DFT code then relaxed the perfect cell and six of the defect's structures in HSE06, on the same lattice. The perfect cell's atoms moved by up to 0.01 Å, which gained 0.01 eV, and the defect's structures were given the same moves beforehand. The valence-band top and the gap of 5.23 eV are HSE06's by our DFT code for the crystal's own cell, whose atoms were relaxed likewise, but on a k-mesh and with its symmetry kept. That hardly changed the gap.", "At each structure's end our DFT code searched for a lower electronic state, with the net spin free. The atoms were held in that search, so it can miss a state that is lower only once they have moved. For the states that count it found none more than 0.03 eV lower.", "With r²SCAN, VASP also relaxed the states that are stable or nearly so in a larger supercell, of 128 atoms whose images lie 11.8 Å apart, and corrected them likewise. That changed their energies by +0.03 eV at +1 and +0.07 eV at 0. HSE06 wasn't run in that cell, and its energies at those charges are given the same changes. Any other charge takes the change of the nearest one that was repeated without a trapped carrier. Where its own hole is spread and not trapped, that state takes the change of the one without it.", "Its levels in HSE06 aren't settled, since the study in r²SCAN, with self-interaction taken out, traps a hole on it, and the hybrid binds it less than that study does, and by under 0.6 eV if at all, starting from a structure from that study.", "Counting from the valence-band top, the study from r²SCAN's energies, in the same gap, has (+1/0) at 0.46 eV. That study's energy at a charge of +1 isn't plain r²SCAN's, whose self-interaction tends to spread a carrier. The trapped hole's energy is taken from its orbital, as calculated in the same structure without that carrier.", "These further numbers aren't settled. By HSE06's own states, at +2, +1, 0, −1 and −2, (+1/0) lies 0.12 eV above the valence-band top."], "on DD-RSH-CAM": ["Our DFT code then relaxed the perfect cell and six of the defect's structures in DD-RSH-CAM, on the same lattice. The perfect cell's atoms moved by up to 0.01 Å, which gained 0.00 eV, and the defect's structures were given the same moves beforehand. The valence-band top and the gap of 5.99 eV are DD-RSH-CAM's by our DFT code for the crystal's own cell, whose atoms were relaxed likewise, but on a k-mesh and with its symmetry kept. That hardly changed the gap. DD-RSH-CAM's share of exact exchange falls from 100% at short range to 23% at long range, which is the inverse of the crystal's electronic permittivity, and is half way between at 0.3 Å.", "At each structure's end our DFT code searched for a lower electronic state, with the net spin free. The atoms were held in that search, so it can miss a state that is lower only once they have moved. For the states that count it found none more than 0.03 eV lower.", "With r²SCAN, VASP also relaxed the states that are stable or nearly so in a larger supercell, of 128 atoms whose images lie 11.8 Å apart, and corrected them likewise. That changed their energies by +0.03 eV at +1 and +0.07 eV at 0. DD-RSH-CAM wasn't run in that cell, and its energies at those charges are given the same changes. Any other charge takes the change of the nearest one that was repeated without a trapped carrier. Where its own hole is spread and not trapped, that state takes the change of the one without it.", "As the Fermi level rises through the gap, the defect's charge goes from +1 to 0. (+1/0) lies 0.71 eV above the valence-band top and 5.27 eV below the conduction-band bottom. No negative state was found to be stable in the gap (though the crossing (0/−1) lies only 0.33 eV inside the conduction band).", "Counting from the valence-band top, the study from r²SCAN's energies, in HSE06's gap of 5.2 eV, has (+1/0) at 0.46 eV. That puts (+1/0) 4.77 eV below HSE06's conduction-band bottom. That study's energy at a charge of +1 isn't plain r²SCAN's, whose self-interaction tends to spread a carrier. The trapped hole's energy is taken from its orbital, as calculated in the same structure without that carrier.", "At a charge of 0, it has 4 N at 2.14 to 2.20 Å, where Ga had 4 N at 1.94 Å. At a charge of +1, with one unpaired electron and 65% of the atoms' spin on one N, it has 4 N at 2.14 to 2.20 Å, where Ga had 4 N at 1.94 Å.", "The defect's own relaxation in DD-RSH-CAM gained 0.06 eV at +2, 0.16 eV at +1, 0.02 eV at 0, 0.01 eV at −1 and 0.01 eV at −2. With self-interaction taken out, the study in r²SCAN traps a hole 0.46 eV from the valence-band top, at a charge of +1. Methods can differ by half an eV or more on such a carrier, even on one structure.", "At a charge of +1 the defect can capture an electron from the conduction-band bottom, which frees 5.27 eV. The atoms then move, by 1.8 amu^½ Å in mass-weighted distance, and give 0.84 eV to phonons, so the emission peaks at 4.44 eV. Of that relaxation, 0.23 eV is the correction for the cell's size, mostly for the ions' polarisation beyond it. The motion and its forces are only those within the cell. By the forces that set off that motion, the phonons' mean energy is 71 meV, and so the Huang–Rhys factor is 12. That makes the band 0.57 eV wide at half its height in the cold, and 0.61 eV at 300 K. The two states' parabolas cross 5.9 eV up, which is the classical barrier to capture without light. Any error in DD-RSH-CAM's gap passes into these energies. Stiff modes rule the phonons' mean energy, so the Huang–Rhys factor is a lower bound. This hybrid's light, as it's calculated here, wasn't checked against measurement.", "At a charge of +2 at least one starting structure didn't settle, or moved atoms too far out for this cell, and is left out.", "The search can miss holes that are trapped on separate anions, and the hybrid was given a further start for them only where its notes say so, on one choice of atoms. So a state with several holes may lie lower than any here, by some tenths of an eV or more, which would move or add levels on the valence band's side.", "Only the nearest neighbours are listed, so longer bonds may be left out."]}, "run_times": ["HSE06 single point, with a search for lower states, in our DFT code (64 atoms): 99 s on 8 vCPUs (AMD EPYC).", "HSE06 relaxation, with a search for lower states, in our DFT code, 7 runs (64 atoms): 53 to 426 s each on 8 vCPUs (AMD EPYC, Intel Xeon).", "HSE06 band edges of the host in our DFT code (16 atoms): 16 s on 16 vCPUs (AMD EPYC).", "HSE06 relaxation of the host's own cell in our DFT code (16 atoms): 155 s on 8 vCPUs (Intel Xeon).", "HSE06 band edges of the host in our DFT code (16 atoms): 84 s on 8 vCPUs (Intel Xeon).", "DD-RSH-CAM single point, with a search for lower states, in our DFT code, 2 runs (64 atoms): 120 to 124 s each on 8 vCPUs (AMD EPYC, Intel Xeon).", "DD-RSH-CAM relaxation, with a search for lower states, in our DFT code, 7 runs (64 atoms): 70 to 484 s each on 8 vCPUs (AMD EPYC, Intel Xeon).", "DD-RSH-CAM band edges of the host in our DFT code (16 atoms): 28 s on 16 vCPUs (AMD EPYC).", "DD-RSH-CAM relaxation of the host's own cell in our DFT code (16 atoms): 94 s on 8 vCPUs (AMD EPYC).", "DD-RSH-CAM band edges of the host in our DFT code (16 atoms): 79 s on 8 vCPUs (AMD EPYC).", "r²SCAN single point, with a search for lower states, in our DFT code, 3 runs (64 atoms): 20 to 37 s each on 8 vCPUs (AMD EPYC, Intel Xeon).", "r²SCAN single point of a reference in our DFT code, 2 runs (2 to 4 atoms): 4 to 10 s each on 8 vCPUs (AMD EPYC, Intel Xeon)."]}